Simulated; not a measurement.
{"formula": "AgCuNp2O8", "space_group": "P-1", "property": "effective masses", "method": {"name": "r²SCAN without spin–orbit coupling or phonons, as the bare bands' conductivity masses, averaged over each edge's carriers at 300 K", "program": "The DFT code and BoltzTraP2 26.3.1"}, "notes": ["A carrier's mass is the harmonic mean over directions.", "The distance to the next band is the least at one k-point, among the states within 0.1 eV of the edge.", "The moments are held in their order, which a real crystal may have lost at 300 K. Another order, even of nearly the same energy, can halve or double a heavy mass.", "Values are capped at 50 mₑ. A heavier mass is only rough, and the interpolation's noise can make it far too light.", "In reality an actinide's 5f bands are much changed by spin–orbit coupling and by correlation, which are left out, so the figures for any edge that is made of them are only a rough guide.", "The remaining notes are on the crystal's structure and ground state.", "The crystal's structure is within 0.1 Å of space group C2/m.", "r²SCAN binds monovalent Cu in oxides too weakly against divalent Cu and the metal, by about 0.1 eV for each Cu atom in our test against measurement. So it makes Cu₂O unstable against CuO and Cu, though the real one is stable.", "A partly filled 5f shell has several states in r²SCAN, and a calculation can end in one that is up to 0.1 eV per atom above the lowest, with another gap and another ranking of the magnetic orders. An order of the 5f electrons can distort a crystal far more here than it really does: in our tests it strained a cubic one by 3.5%.", "The ground state's moments on neptunium are the spins alone, without the orbital moments that spin–orbit coupling brings. The real moments on neptunium, and their order, may be quite different, or they may vanish.", "r²SCAN puts the filled 5f levels of neptunium too high and the empty ones too low, so the real gap may be much wider than r²SCAN's, as it was by 1.5 to 2 eV in our tests of three dioxides.", "r²SCAN can choose the wrong magnetic order, or give one to a crystal that really has none."], "caution": "Some of these results are doubtful; see the notes after them.", "values": {"electron_mass_mₑ": 7.1, "electron_masses_by_direction_mₑ": {"at 14° from [1−10]": 3.3, "at 16° from [110]": 9.7, "at 4° from c": "over 50"}, "electron_density_of_states_mass_mₑ": 6.6, "effective_density_of_conduction_states_at_300_K_per_cm3": 4.3e+20, "distance_to_the_next_conduction_band_of_its_spin_eV": 0.33, "hole_mass_mₑ": 9.6, "hole_masses_by_direction_mₑ": {"at 22° from the normal to the ac plane": 4.2, "at 22° from a": 17, "at 2° from the normal to the ab plane": "over 50"}, "hole_density_of_states_mass_mₑ": 13, "effective_density_of_valence_states_at_300_K_per_cm3": 1.1e+21, "distance_to_the_next_valence_band_of_its_spin_eV": 0.03}, "structure": {"cell": {"a": 4.703, "b": 4.708, "c": 7.09, "alpha": 86.31, "beta": 85.88, "gamma": 88.22}, "sites": [["Ag", "1a", 0, 0, 0], ["Cu", "1b", 0, 0, 0.5], ["Np", "2i", 0.4941, 0.4953, 0.2549], ["O", "2i", 0.2129, 0.2101, 0.289], ["O", "2i", 0.2262, 0.2221, 0.7637], ["O", "2i", 0.2965, 0.6998, 0.4984], ["O", "2i", 0.3097, 0.6853, 0.9977]], "relaxed_in": "r²SCAN", "starting_structure": "a calculated one from the Alexandria database"}, "ground_state": {"method": "r²SCAN", "program": "dft", "energy_above_hull_meV_per_atom": 43, "magnetic_order": "antiferromagnetic"}, "notes_on_the_results": {"notes": ["Electrons: 3.30 mₑ at 14° from [1−10], 9.72 at 16° from [110] and 51 at 4° from c, with a harmonic mean of 7.05. Their density-of-states mass, with all bands and valleys, is 6.60 mₑ. At the edge's own wavevector, the next band of its spin lies 0.43 eV higher. Among the states within 0.1 eV of the edge, that vertical distance falls to about 0.33 eV.", "Holes: 4.22 mₑ at 22° from the normal to the ac plane, 17.4 at 22° from a and 52 at 2° from the normal to the ab plane, with a harmonic mean of 9.57. Their density-of-states mass, with all bands and valleys, is 12.7 mₑ. At the edge's own wavevector, the next band of its spin lies 0.16 eV lower. Among the states within 0.1 eV of the edge, that vertical distance falls to about 0.03 eV.", "The gap of these bands, 0.56 eV, is well under HSE06's, 1.86, so their edges may be other states than the real ones, or have other shapes.", "The real crystal may be a metal, without these band edges.", "The magnetic cell is twice as large as the crystal's primitive cell. That folds the bands, so the next band can be the same one, brought from another wavevector.", "The remaining notes are on the crystal's structure and ground state.", "The crystal's relaxation began in space group Cmmm with 12 atoms in the primitive cell, and didn't keep that symmetry.", "Against the structure on which the magnetic orders were first compared, the lowest one's relaxation strains the crystal by up to 5.4% and shifts atoms by up to 0.21 Å."], "on_the_method": {"known_error": "We have no test on magnets or on bands as narrow as its electrons' and holes', whose masses depend strongly on the functional, and whose real carriers often hop as small polarons."}}, "run_times": {"this_property": ["r²SCAN single point with band energies, 5 runs (24 atoms, 288 k-points, spin-polarised): from 3.1 min (bands at 91 k-points) to 5.9 min (bands at 320 k-points) on 16 vCPUs (Intel Xeon), summing to 23 min.", "BoltzTraP2, band interpolation and Boltzmann transport (24 atoms, 12 bands, 427 irreducible k-points): 12 s on 4 vCPUs (AMD EPYC).", "Together these used 6.0 vCPU-hours."]}}